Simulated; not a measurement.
{"formula": "MnFe2O4", "space_group": "Fd-3m", "property": "lattice thermal conductivity", "of": {"temperature_K": 300}, "method": {"name": "the phonons' Boltzmann equation with three-phonon, four-phonon and isotope scattering but none by spins, and wave-like tunnelling between branches, on forces from r²SCAN+U", "program": "The DFT code, phono3py 4.13 and FourPhonon 1.3, with our own scripts for the force constants", "known_error": "In our test of r²SCAN near 300 K on 44 crystals that are bonded in three dimensions, it lay typically 13% above single crystals' measured values and 50% above polycrystals', and one in ten was off by a factor of 2. None of those was a metal or a magnet, or held hydrogen."}, "notes": ["The crystal is taken as perfectly ordered, and any mixing of its elements on one kind of site, as in a solid solution, would usually lower the conductivity, and greatly if their masses differ widely.", "The conductivity is a mean over directions, for the perfect lattice as it is at 0 K, whether or not that survives to this temperature.", "The force constants were fitted to the forces in 44 randomly displaced supercells, with Born charges found by perturbation theory with PBEsol+U, on the crystal as relaxed in that, with a U of 3.5 eV on Fe and 3.9 eV on Mn.", "The forces are those of the ferrimagnetic state that was calculated, at 0 K. Heat that the spins carry is left out, and so is their scattering of phonons. That scattering would lower the lattice's part, above all where the spins are disordered. In our test at 300 K, MnF₂, MnO and MnTe, and NiO and Fe₂O₃ with a U, came out at 0.7 to 1.4 times their measured conductivities, but Cr₂O₃ at 3.4 times.", "The strongest bonds set the cubic forces' share, which says little of a loosely held atom.", "The carriers' medians are weighted by the heat that each mode carries, and that of the free path needn't be the product of the other two. These medians follow whichever modes still carry the heat, so more scattering can raise them.", "Branches are counted from the lowest at each wavevector.", "The phonons' mesh has 729 wavevectors, and a listed mode's share of the heat is that of all its equivalent wavevectors together. The modes nearest Γ also stand for the longer waves that the mesh misses, so their shares, and those of the lowest frequencies, depend on the mesh.", "Tunnelling between branches is in the conductivity, and is left out of the shares of the heat and of the medians.", "The grains' walls are taken to scatter every phonon.", "The heat capacity and the diffusivity too are the vibrations' alone.", "Wavevectors q are in the reciprocal axes of the conventional cell.", "The remaining notes are on the crystal's structure and ground state.", "In our tests on oxides, the gap in r²SCAN with a U missed measured ones by 0.5 eV on average, and was about as often too wide as too narrow.", "r²SCAN+U can choose the wrong magnetic order, or give one to a crystal that really has none."], "values": {"conductivity_W_per_m_K": 17, "isotopically_pure_conductivity_W_per_m_K": 18, "conductivity_in_100_nm_grains_W_per_m_K": 8.1, "frequency_below_which_heat_is_carried_in_100_nm_grains_cm-1": {"50%": 95, "90%": 248}, "percent_of_heat_by_the_lowest_three_branches_in_100_nm_grains": 72, "lattice_thermal_diffusivity_mm2_per_s": 6.0, "isochoric_heat_capacity_MJ_per_m3_K": 2.93, "heat_carriers": {"median_free_path_nm": 120, "median_speed_km_per_s": 3.6, "median_lifetime_ps": 30, "percent_of_heat_capacity_that_carries_half_the_heat": 0.5}, "frequency_below_which_heat_is_carried_cm-1": {"50%": 63, "90%": 168}, "percent_of_heat_by_frequency_cm-1": {"0 to 50": 18, "50 to 75": 39, "75 to 100": 18, "100 to 125": 12, "125 to 150": 2, "150 to 175": 2, "175 to 200": 1, "200 to 225": 2, "225 to 250": 2, "over 250": 5}, "percent_of_heat_by_branch": {"1": 24, "2": 34, "3": 29, "4": 0, "5": 1, "6": 2, "7 to 42": 10}, "modes_that_carry_the_most_heat": [{"branch": 3, "at": "q = (1/9, 1/9, 1/9)", "equivalent_wavevectors": 8, "frequency_cm-1": 57, "speed_km_per_s": 7.4, "lifetime_ps": 77, "percent_of_heat": 13.3}, {"branch": 3, "at": "q = (1/3, 1/9, 1/9)", "equivalent_wavevectors": 24, "frequency_cm-1": 101, "speed_km_per_s": 6.5, "lifetime_ps": 18, "percent_of_heat": 4.9}, {"branch": 2, "at": "q = (2/9, 2/9, 0)", "equivalent_wavevectors": 12, "frequency_cm-1": 50, "speed_km_per_s": 4.0, "lifetime_ps": 84, "percent_of_heat": 4.9}, {"branch": 2, "at": "q = (1/3, 1/9, 1/9)", "equivalent_wavevectors": 24, "frequency_cm-1": 54, "speed_km_per_s": 3.5, "lifetime_ps": 51, "percent_of_heat": 4.2}, {"branch": 3, "at": "q = (2/9, 0, 0)", "equivalent_wavevectors": 6, "frequency_cm-1": 59, "speed_km_per_s": 6.8, "lifetime_ps": 41, "percent_of_heat": 4.1}, {"branch": 3, "at": "q = (2/9, 2/9, 0)", "equivalent_wavevectors": 12, "frequency_cm-1": 89, "speed_km_per_s": 6.7, "lifetime_ps": 26, "percent_of_heat": 4.1}, {"branch": 1, "at": "q = (2/9, 0, 0)", "equivalent_wavevectors": 6, "frequency_cm-1": 35, "speed_km_per_s": 3.9, "lifetime_ps": 110, "percent_of_heat": 3.9}, {"branch": 2, "at": "q = (2/9, 0, 0)", "equivalent_wavevectors": 6, "frequency_cm-1": 35, "speed_km_per_s": 3.9, "lifetime_ps": 110, "percent_of_heat": 3.9}], "heat_capacity_weighted_anharmonic_linewidth_percent_of_frequency": 1.9, "cubic_forces_at_classical_thermal_displacements_percent_of_harmonic": 17, "four_phonon_percent_of_heat_carrying_phonons_scattering": 5, "tunnelling_percent_of_conductivity": 3}, "structure": {"origin_choice": 2, "cell": {"a": 8.533}, "sites": [["Mn", "8a", 0.125, 0.125, 0.125], ["Fe", "16d", 0.5, 0.5, 0.5], ["O", "32e", 0.2613, 0.2613, 0.2613]], "relaxed_in": "r²SCAN+U (U = 1.7 eV on Mn and 2.5 eV on Fe)", "starting_structure": "a calculated one from the Materials Project"}, "ground_state": {"method": "r²SCAN+U", "program": "dft", "energy_above_hull_meV_per_atom": 0, "magnetic_order": "ferrimagnetic"}, "notes_on_the_results": {"notes": ["The conductivity would be 5% higher without four-phonon scattering, and unchanged in the relaxation-time approximation.", "Our own correction for the longest sound waves, which phono3py's mesh samples poorly, gives 16% of the conductivity.", "Tunnelling isn't calculated again for the mean values without four-phonon scattering, with one isotope of each element and in grains, but is held at 0.53 W/(m K).", "By the fitted force constants, the lowest optical mode at Γ is 129 cm⁻¹, with 92% of its kinetic energy on Fe; and the lowest mode of the waves that double the cell, at L, is 88 cm⁻¹, moving the atoms mostly across the wavevector, with 59% of its kinetic energy on Fe, 24% on O and 17% on Mn.", "A separate calculation of its harmonic spectrum, by frozen waves, found no imaginary mode at its own wavevectors."]}, "run_times": {"this_property": ["Drawing of randomly displaced supercells: 1 s on 4 vCPUs (AMD EPYC).", "r²SCAN+U single point, 48 runs (spin-polarised): from 13 s (42 atoms, 12 k-points) to 53 s (70 atoms, 16 k-points) on 16 vCPUs, summing to 23 min.", "PBEsol+U single point, 2 runs (14 atoms, spin-polarised): 7 s (4×4×4 k-mesh) and 8 s (6×6×6 k-mesh) on 4 vCPUs (AMD EPYC).", "PBEsol+U relaxation (14 atoms, 5×5×5 k-mesh, spin-polarised, 4 steps): 11 s on 4 vCPUs (AMD EPYC).", "PBEsol+U single point with band energies, 2 runs (14 atoms, 6×6×6 k-mesh, spin-polarised): 7 s (bands at 2 k-points) and 14 s (bands at 47 k-points) on 4 vCPUs (AMD EPYC).", "PBEsol+U DFPT permittivity and Born charges with their ground state (14 atoms, 5×5×5 k-mesh, 8×8×8 k-mesh for the field's response in a reduced basis, spin-polarised): 92 s on 16 vCPUs (AMD EPYC).", "phono3py and FourPhonon, phonon Boltzmann transport with three-phonon scattering and randomly sampled four-phonon processes, after a fit of force constants to given forces (14 atoms, 729 three-phonon q-points): 1.7 min on 16 vCPUs (AMD EPYC).", "Together these used 7.1 vCPU-hours."]}}